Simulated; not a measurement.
{"formula": "CsMgPuF6", "space_group": "Imma", "property": "refractive index and optical absorption", "method": {"name": "r²SCAN by independent particles, moved to HSE06's gap, without excitons, local fields, phonons or spin–orbit coupling", "program": "dft", "known_error": "We have no test on magnets, and in our tests on 54 other crystals with direct gaps over 1.2 eV, it missed the refractive index measured below the gap by 3% on average."}, "notes": ["Spin–orbit coupling, which is left out, splits a partly filled f shell, and may change the gap and this spectrum markedly.", "The onsets share the error of HSE06's gap. We have no test on such magnets, and in our tests on four magnetic dioxides of actinides HSE06 missed the measured gap by 0.3 eV on average.", "Coordinates of k are in the reciprocal axes of the conventional cell.", "The remaining notes are on the crystal's structure and ground state.", "A partly filled 5f shell has several states in r²SCAN, and a calculation can end in one that is up to 0.1 eV per atom above the lowest, with another gap and another ranking of the magnetic orders.", "r²SCAN puts the filled 5f levels of plutonium too high and the empty ones too low, so the real gap may be much wider than r²SCAN's, as it was by 1.5 to 2 eV in our tests of three dioxides.", "With spin–orbit coupling a gap in r²SCAN is usually too narrow, so it needn't be nearer the real one than the gap without.", "r²SCAN can choose the wrong magnetic order, or give one to a crystal that really has none."], "caution": "Some of these results are doubtful; see the notes after them.", "values": {"refractive_index_at_long_wavelengths": 1.49, "electronic_permittivity": 2.23, "refractive_index_at_589_nm": 1.5, "refractive_index_at_589_nm_by_polarisation": {"along a": 1.51, "along b": 1.51, "along c": 1.49}, "birefringence_at_long_wavelengths": 0.02, "birefringence_at_589_nm": 0.024, "abbe_number": 74, "onset_of_direct_absorption_at_1_per_μm_eV": 4.01, "onset_above_band_gap_eV": 0.02, "onset_of_direct_absorption_at_10_per_μm_eV": 4.61, "direct_absorption_at_589_nm_per_μm": 0, "efficiency_of_an_ideal_solar_cell_0.5_μm_thick_by_direct_absorption_percent": 0.0}, "structure": {"cell": {"a": 7.446, "b": 7.967, "c": 10.242}, "sites": [["Cs", "4e", 0, 0.25, 0.5896], ["Mg", "4c", 0.25, 0.25, 0.25], ["Pu", "4a", 0, 0, 0], ["F", "4e", 0, 0.25, 0.1859], ["F", "4e", 0, 0.25, 0.8874], ["F", "16j", 0.2364, 0.0703, 0.3842]], "relaxed_in": "r²SCAN", "starting_structure": "a calculated one from the Alexandria database"}, "ground_state": {"method": "r²SCAN", "program": "dft", "energy_above_hull_meV_per_atom": 49, "magnetic_order": "ferromagnetic", "kind_of_order_is_decided_in_this_method": false}, "notes_on_the_results": {"notes": ["Every transition is moved up by 2.64 eV, which makes the least direct gap 4.00 eV, as in HSE06. That is also its band gap, to within 0.02 eV.", "The transition across r²SCAN's least direct gap, at the zone-boundary point k = (0, 0, 1), is forbidden or nearly so: its Kane energy 2|p|²/m is under 0.01 eV. No transition at that point up to 3.0 eV higher has a mean Kane energy of 1 eV.", "Some polarisation reaches 1 per μm at 4.00 eV, but from 4.85 to 6.36 eV none does, and only at 6.53 eV do they all. By axis, it is first reached at 6.45 eV along a, 4.00 eV along b and 6.36 eV along c. In between, the strongest absorption falls back to 0.00 per μm, at 5.37 eV.", "Up to 11 eV, the mean ε₂, smoothed by 0.1 eV, has peaks of 0.27 at 4.6 eV, 0.62 at 7.3 eV and 0.40 at 9.8 eV.", "The shift exceeds the gap that it corrects, so the strength of the absorption near the edge is uncertain. Where that absorption is strong, the index is uncertain too, even at long wavelengths. In a magnet one shift for all transitions is crude, and those within an ion's own shell, which colour many such crystals, are missing. With Pu, spin–orbit coupling could lower the edge by anything from almost nothing to about 1.2 eV, and no value from this spectrum is corrected for that. If p, d or f levels of Pu form a band edge, spin–orbit coupling mixes them, which can brighten a weak or forbidden transition, though not one that parity forbids, and can shrink the spread between polarisations. r²SCAN misplaces the f levels of Pu, so the transitions from or to them are unreliable.", "A weaker band lies below the main absorption, and the onset at 1 per μm may be either's.", "The remaining notes are on the crystal's structure and ground state.", "The ground state's moments on plutonium are the spins alone, without the orbital moments that spin–orbit coupling brings. The real moments on plutonium, and their order, may be quite different, or they may vanish.", "The magnetic order is undecided, since the lowest states are too close to rank with confidence."]}, "run_times": {"this_property": ["HSE06 single point with band energies, 2 runs (18 atoms, 3×3×3 k-mesh, bands at 6 k-points, spin-polarised): 3.6 to 4.8 min each on 16 vCPUs (Intel Xeon).", "PBEsol+U single point, 2 runs (18 atoms, 2×2×2 k-mesh, spin-polarised): 20 to 26 s each on 4 vCPUs (Intel Xeon).", "PBEsol+U search for the lowest filling of the orbitals (18 atoms, 2×2×2 k-mesh, spin-polarised, light settings): 1.7 min on 4 vCPUs (Intel Xeon).", "r²SCAN single point with independent-particle optics, 2 runs (18 atoms, 128 k-points, spin-polarised): 81 s (1 k-point for the optics, 49 empty bands) and 7.2 min (86 empty bands, k·p interpolation between the k-points) on 16 vCPUs (Intel Xeon).", "Together these used 4.7 vCPU-hours."]}}